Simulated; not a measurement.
{"formula": "CaBr2·6H2O", "space_group": "P321", "property": "point defect", "of": {"defect": "La on Ca's site"}, "method": {"name": "r²SCAN+rVV10 supercell at one k-point, searched from several starting structures in PBEsol, corrected for its size, and set against HSE06's band edges", "program": "VASP 6.6.1, with our DFT code for the band edges and the permittivity, and pydefect 0.10.1 for the correction"}, "notes": ["Charges from +1 to −1 were calculated, in a supercell of 126 atoms whose images lie 11.2 Å apart. There, at one mean-value k-point, away from Γ, VASP relaxed ten defect structures with PBEsol, and then, with r²SCAN+rVV10, the best at each charge that the defect held. A relaxation stops, often at its first step in the second functional, once it is predicted to gain under 4 meV more in the first or 8 meV in the second, and that gain is counted. One that runs out of steps may have up to 50 meV left. The size correction (after Kumagai and Oba) uses a static permittivity of 5.4 to 9.3 by axis.", "The remaining notes are on the crystal's structure and ground state.", "The gap in r²SCAN+rVV10 is typically 20 to 30% too narrow, by our tests."], "caution": "Some of these results are doubtful; see the notes after them.", "values": {"host_band_gap_eV": 5.37, "stable_charges": [1, 0], "further_charges_may_be_stable": true, "transition_levels": [{"charges": "+1/0", "above_valence_band_eV": null, "below_conduction_band_eV": null}], "formation_energy_with_fermi_level_at_valence_band_top_eV": {"+1": -1.38, "0": null}, "formation_energy_with_fermi_level_in_mid_gap_eV": 1.3, "growth_for_these_energies": {"favours_the_defect": "most", "chemical_potentials_from_elements_at_0_K_eV": {"La": -7.46, "Ca": -5.43}, "in_equilibrium_with": ["Br₂ gas at 1000 K and 1 bar", "H₂ gas at 1000 K and 1 bar", "solid H₂O from the Materials Project", "solid La(OH)₂Br (structure by analogy)"]}, "unpaired_electrons": {"+1": 0, "0": 1}}, "structure": {"cell": {"a": 8.053, "c": 3.903}, "sites": [["Ca", "1a", 0, 0, 0], ["O", "3e", 0.3015, 0, 0], ["O", "3f", 0.7952, 0, 0.5], ["H", "6g", 0.0968, 0.4229, 0.0984], ["H", "6g", 0.1097, 0.7759, 0.5286], ["Br", "2d", "1/3", "2/3", 0.4447]], "relaxed_in": "r²SCAN+rVV10", "starting_structure": "a measured one from the Crystallography Open Database"}, "ground_state": {"method": "r²SCAN+rVV10", "program": "our DFT code", "energy_above_hull_meV_per_atom": 0, "magnetic_order": "none"}, "notes_on_the_results": {"notes": ["Aligned by the mean electrostatic potential, HSE06's valence-band top lies 0.44 eV below r²SCAN+rVV10's, and its conduction-band bottom 0.38 eV above r²SCAN+rVV10's, whose gap is 4.54 eV with the supercell's settings. Unless it is said below, a deep level stays put while those edges move, so its depth changes by that edge's shift.", "It isn't known whether the defect can turn negative.", "At a charge of +1, it has 9 O at 2.48 to 2.62 Å, where Ca had 9 O at 2.43 to 2.56 Å. At a charge of 0 the defect has the localised electron. 100% of its orbital is on one La. The La's 9 bonds to O, of 2.48 to 2.62 Å, lengthen by between 0.15 and 0.20 Å.", "The following capture's numbers are only for information, and aren't settled, since the energy of one of its two charges isn't. At a charge of 0 the defect can capture a hole from the valence-band top, which frees 3.25 eV. The atoms then move, by 3.7 amu^½ Å in mass-weighted distance, and give 1.34 eV to phonons, so the emission peaks at 1.91 eV. Of that relaxation, 0.42 eV is the correction for the cell's size, mostly for the ions' polarisation beyond it. The motion and its forces are only those within the cell. By the forces that set off that motion, the phonons' mean energy is 84 meV, and so the Huang–Rhys factor is 16. That makes the band 0.79 eV wide at half its height in the cold, and 0.82 eV at 300 K. The two states' parabolas cross 0.68 eV up, which is the classical barrier to capture without light. Any error in HSE06's gap passes into these energies.", "Where La has a partly filled d or f shell, its levels are less sure, since r²SCAN misplaces such a shell. At a charge of −1 the extra electrons spread widely from each of the search's usual starting structures that settled in PBEsol, whose conduction band lies too low. So four distorted starting structures were relaxed again at a k-point where that band lies 0.64 eV higher. None gave a settled structure with those electrons localised in the gap. A DX centre isn't ruled out.", "At a charge of 0 the electron settles on La, whose empty 4f levels r²SCAN puts too low, so that charge's energy and levels aren't settled.", "These numbers aren't settled, and are only for information. With the Fermi level at the valence-band top, the formation energy came out at 1.87 eV at a charge of 0. A localised carrier's energy is from an orbital of the distorted cell without it, and moves with its band edge from r²SCAN to HSE06. Counted from the valence-band top, the runs put the level (+1/0) at 3.25 eV.", "Br₂, H₂ and O₂ are taken as no richer than at 1000 K and 1 bar, and all else is at 0 K. With the Fermi level less than 1.38 eV above the valence-band top its energy is below zero, so it would form until it had pushed the Fermi level back.", "Only the nearest neighbours are listed, so longer bonds may be left out. HSE06 often makes so wide a gap too narrow, by a few tenths of an eV or, in the widest, by over 2 eV, so levels may lie further from one edge or both than is given, and one just inside the true gap may be missed. The edges' error also passes into the formation energies of charged states, and of those with a shallow or localised carrier.", "The remaining notes are on the crystal's structure and ground state.", "Its volume ends 5% smaller than in the measured structure from which it began. The calculation leaves out thermal and zero-point expansion."], "on_the_method": {"known_error": "Twenty donors' levels were 0.15 eV from measured ones on average, but the seven deeper than 0.1 eV were 0.4 off and the worst 1.4; formation energies were 0.5 eV off for Schottky and Frenkel pairs, nearly all in halides, and a like calculation of neutral oxygen vacancies was 0.8 eV off."}}, "run_times": {"this_property": ["Our DFT code, r²SCAN single point, 2 runs (21 atoms): 8 s (45 k-points) and 10 s (250 k-points) on 4 vCPUs (AMD EPYC).", "Our DFT code, r²SCAN single point with band energies (21 atoms, 45 k-points, bands at 71 k-points): 7 s on 16 vCPUs (AMD EPYC).", "Our DFT code, r²SCAN single point with band energies (21 atoms, 45 k-points, bands at 4 k-points): 9 s on 4 vCPUs (AMD EPYC).", "Our DFT code, HSE06 single point (21 atoms, 36 k-points): 20 s on 16 vCPUs (Intel Xeon).", "Our DFT code, r²SCAN single point with band energies (21 atoms, 128 k-points, bands at 4 k-points): 12 s on 4 vCPUs (AMD EPYC).", "Our DFT code, r²SCAN DFPT Γ-point phonons, permittivity and Born charges with their ground state (21 atoms, 45 k-points, further k-points of its own for the field's response): 29 s on 16 vCPUs (AMD EPYC).", "pydefect, finite-size charge corrections, 15 runs: 2 to 4 s each on 4 vCPUs, summing to 43 s.", "Its runs, timed or not, include those on the perfect crystal, and any on an element, but not those behind its hull of competing phases."]}}